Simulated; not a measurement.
{"formula": "ZrMo2O8", "space_group": "C2/m", "property": "phonon-limited carrier mobility", "of": {"carriers": "electrons"}, "method": {"name": "Iterated Boltzmann equation with all phonons and electron–phonon matrix elements in PBEsol at the structure given, dipoles and quadrupoles included, on bands that our own script fitted to HSE06's, with spin–orbit coupling in the bands but not in the permittivities", "program": "ABINIT 10.8.3, and our DFT code for HSE06's bands", "known_error": "It leaves out defects and polarons, and in our tests on oxides of early transition metals, for KTaO₃'s and anatase's electrons, it gave five and eight times the measured mobilities."}, "notes": ["The conductivity mass is the harmonic mean over three axes.", "In an oxide whose conduction band is made of d states, as this one's may be, the electrons drag a distortion of the lattice along. This calculation leaves that out, and gave two such oxides five and eight times their measured mobilities.", "Values without an axis are means over directions.", "The acoustic phonons' share is that of the resistivity's mean over directions, on the coarser mesh of wavevectors.", "The remaining notes are on the crystal's structure and ground state.", "In a wide-gap oxide of Ti, V, Nb, Ta, Mo or W, the gap in r²SCAN+rVV10 is typically 0 to 15% below the measured edge of absorption, by our tests."], "caution": "Some of these results are doubtful; see the notes after them.", "structure": {"cell": {"a": 9.713, "b": 6.024, "c": 5.384, "beta": 94.35}, "sites": [["Zr", "2a", 0, 0, 0], ["Mo", "4i", 0.3452, 0, 0.3171], ["O", "4i", 0.1612, 0, 0.2839], ["O", "4i", 0.3882, 0, 0.6324], ["O", "8j", 0.107, 0.2446, 0.8243]], "relaxed_in": "r²SCAN+rVV10", "starting_structure": "a calculated one from the Materials Project"}, "values": {"drift_mobility_300K_cm2_per_V_s": 20, "principal_drift_mobility_300K_cm2_per_V_s": [8.0, 25, 27], "weighted_mobility_300K_cm2_per_V_s": 28, "diffusion_coefficient_300K_cm2_per_s": 0.52, "momentum_relaxation_time_300K_fs": 12, "acoustic_branches_share_of_resistance_to_nearest_5_percent": 15, "conductivity_mass_300K_in_electron_masses": 1.0, "principal_conductivity_mass_300K_in_electron_masses": [0.63, 0.97, 3.5], "density_of_states_mass_of_all_valleys_300K_in_electron_masses": 1.2, "effective_density_of_states_300K_1e19_per_cm3": 3.4, "modelled_seebeck_coefficient_at_1e18_per_cm3_300K_microvolt_per_K": -480, "modelled_highest_power_factor_300K_microwatt_per_cm_K2": 3.5, "electronic_permittivity": 4.0, "static_permittivity": 18.8, "highest_phonon_energy_meV": 124}, "ground_state": {"method": "r²SCAN+rVV10", "program": "our DFT code", "energy_above_hull_meV_per_atom": 26, "magnetic_order": "none"}, "notes_on_the_results": {"notes": ["The electrons lie in one valley at the zone-boundary point k = (0, 0, 0.5) in the cell's reciprocal vectors. The band's next minimum is 0.11 eV further from the gap, in one valley at Γ. HSE06 can misplace one valley against another by 0.1 eV, which could change the mobility severalfold.", "The permittivities are PBEsol's, with its gap widened by 1.37 eV, as much as HSE06 widens it between PBEsol's edges. 1/ε∞ − 1/ε₀, together with the polar phonons' energy, sets how strongly those of long wavelength scatter. At shorter wavelengths the scattering keeps more of PBEsol's own screening.", "The Seebeck coefficient and the power factor are from a model with these carriers alone, in which the conductivity is a power of the energy, fitted to the Boltzmann equation's solution. The power factor is the highest within the doping that the model covers, at about 5 × 10¹⁹ per cm³. The model leaves out scattering by dopants, screening by their carriers, and phonon drag. In our tests on 19 samples of seven crystals, within the doping that it covers, it gave 0.3 to 1.4 times the measured Seebeck coefficients, and typically 0.8 times. It gave 1.2 to 6 times four measured power factors. Whether a crystal with so wide a gap can be doped that far isn't calculated. With a third as many wavevectors the power factor is 12% higher.", "With PBEsol's own bands (conductivity mass 1.1 mₑ) and electronic permittivity (4.6), the mobility would be about the same. With a third as many wavevectors for the carriers, the mobility is 18% higher, so a finer mesh would probably lower it further. That is for the mean. The coarser mesh gives principal values of 7.2, 31 and 34.", "So large a static permittivity rests on soft harmonic phonons, in a functional that didn't relax the structure, and may be far off. Seven such crystals got 0.5 to 4.7 times their measured values, and typically 1.2 times.", "The remaining notes are on the crystal's structure and ground state.", "The crystal's relaxation moved far from the starting structure.", "The crystal lies 26 meV per atom above another structure of this formula, a measured one (COD 1540280) in space group C2/c."]}, "run_times": {"this_property": ["ABINIT, PBEsol search for band valleys with its ground state (11 atoms, bands with spin–orbit coupling): 91 min on 32 vCPUs (Intel Xeon).", "ABINIT, PBEsol DFPT electron–phonon coupling with its ground state and iterative Boltzmann mobilities (11 atoms, 3×3×3 q-mesh, k-meshes up to 26×26×10 near the band edge, bands with spin–orbit coupling): 11 h on 60 vCPUs (AMD EPYC)."]}}